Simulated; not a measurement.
{"formula": "Ca4P2O", "space_group": "I4/mmm", "property": "effective masses", "method": {"name": "r²SCAN without spin–orbit coupling or phonons, as the bare bands' conductivity masses, averaged over each edge's carriers at 300 K", "program": "The DFT code and BoltzTraP2 26.3.1", "known_error": "In our tests against HSE06 with spin–orbit coupling, r²SCAN's mean masses were 8% off for the electrons of 12 semiconductors and 13% off for the holes of nine, which were mostly too light."}, "notes": ["A carrier's mass is the harmonic mean over directions.", "The distance to the next band is the least at one k-point, among the states within 0.1 eV of the edge.", "Coordinates of k are in the reciprocal axes of the conventional cell.", "The remaining notes are on the crystal's structure and ground state.", "The gap in r²SCAN is typically 20 to 30% too narrow, by our tests."], "structure": {"cell": {"a": 4.486, "c": 15.042}, "sites": [["Ca", "4c", 0, 0.5, 0], ["Ca", "4e", 0, 0, 0.1732], ["P", "4e", 0, 0, 0.3639], ["O", "2a", 0, 0, 0]], "relaxed_in": "r²SCAN", "starting_structure": "a calculated one from the Materials Project"}, "values": {"electron_mass_mₑ": 0.34, "electron_masses_by_direction_mₑ": {"in the ab plane": 0.26, "along c": 1.1}, "electron_density_of_states_mass_mₑ": 0.4, "effective_density_of_conduction_states_at_300_K_per_cm3": 6.3e+18, "conduction_bottom_at": "zone-boundary point k = (0, 0, 1)", "distance_to_the_next_conduction_band_eV": 0.71, "hole_mass_mₑ": 0.86, "hole_masses_by_direction_mₑ": {"in the ab plane": 1.3, "along c": 0.52}, "hole_density_of_states_mass_mₑ": 1.2, "effective_density_of_valence_states_at_300_K_per_cm3": 3.1e+19, "valence_top_at": "Γ", "distance_to_the_next_valence_band_eV": 0.0}, "ground_state": {"method": "r²SCAN", "program": "dft", "energy_above_hull_meV_per_atom": 0, "magnetic_order": "none"}, "run_times": {"this_property": ["r²SCAN single point with band energies, 4 runs (7 atoms, 75 k-points): from 5 s (bands at 48 k-points) to 12 s (bands at 93 k-points) on 4 vCPUs, summing to 38 s.", "r²SCAN single point with band energies, 2 runs (7 atoms, 75 k-points, bands at 320 k-points): 7 to 11 s each on 16 vCPUs (Intel Xeon).", "BoltzTraP2, band interpolation and Boltzmann transport (7 atoms, 4 bands, 361 irreducible k-points): 15 s on 4 vCPUs (AMD EPYC).", "Together these used 8.3 vCPU-minutes."]}}